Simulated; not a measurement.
{"formula": "LuTaO4", "space_group": "C2/c", "property": "elastic stiffness", "method": {"name": "r²SCAN, from the stresses under strains of about 1% with the atoms relaxed, at 0 K", "program": "dft", "known_error": "In our tests of r²SCAN on semiconductors and insulators without moments, the bulk modulus was typically 6% from the measured one (167 crystals), and the shear modulus 4%, mostly too high (57)."}, "notes": ["The constants are the independent ones, in Voigt's notation, with x along a and y in the plane of a and b.", "The first three moduli are a polycrystal's, as Hill's means of Reuss's and Voigt's bounds, and they give the sound speeds and the Debye temperature. The hydrostatic bulk modulus is a single crystal's, in the limit of zero pressure. The minimum conductivity is Cahill's estimate of what vibrations alone would carry in the same solid fully disordered, at high temperature, and isn't the crystal's.", "An elastically stable crystal can still have unstable vibrations.", "The values leave out spin–orbit coupling.", "The remaining notes are on the crystal's structure and ground state.", "In a wide-gap oxide of Ti, V, Nb, Ta, Mo or W, the gap in r²SCAN is typically 0 to 15% below the measured edge of absorption, by our tests."], "values": {"bulk_modulus_GPa": 174, "shear_modulus_GPa": 79.4, "young_modulus_GPa": 207, "poisson_ratio": 0.3, "elastically_stable": true, "elastic_constants_GPa": {"C11": 306, "C12": 95.5, "C13": 166, "C22": 260, "C23": 98.8, "C33": 307, "C44": 63.8, "C55": 108, "C66": 68.4, "C15": 6.0, "C25": -9.5, "C35": -23.4, "C46": -7.3}, "density_g_per_cm3": 9.82, "hydrostatic_bulk_modulus_GPa": 171, "bulk_modulus_bounds_GPa": [171, 177], "shear_modulus_bounds_GPa": [76.7, 82.1], "universal_anisotropy_index": 0.38, "bulk_over_shear_modulus": 2.19, "young_moduli_along_x_y_z_GPa": [205, 220, 202], "linear_compressibilities_along_x_y_z_per_TPa": [1.56, 2.69, 1.59], "longitudinal_sound_speed_km_per_s": 5.34, "transverse_sound_speed_km_per_s": 2.84, "mean_sound_speed_km_per_s": 3.18, "debye_temperature_K": 415, "minimum_lattice_thermal_conductivity_W_per_m_K": 1.2}, "measured": ["Measured on LuTaO4 (phase not stated): density 9.75 g/cm³."], "structure": {"cell": {"a": 6.919, "b": 10.831, "c": 5.025, "beta": 131.05}, "sites": [["Lu", "4e", 0, 0.1314, 0.25], ["Ta", "4e", 0, 0.6033, 0.25], ["O", "8f", 0.1612, 0.2888, 0.6608], ["O", "8f", 0.246, 0.4684, 0.2173]], "relaxed_in": "r²SCAN", "starting_structure": "a calculated one from the Materials Project"}, "ground_state": {"method": "r²SCAN", "program": "dft", "energy_above_hull_meV_per_atom": 0, "magnetic_order": "none"}, "run_times": {"this_property": ["r²SCAN relaxation in a fixed cell for the elastic constants, 9 runs (12 atoms, 144 k-points): from 15 s (6 steps) to 59 s (7 steps) on 16 vCPUs, summing to 4.5 min."]}}